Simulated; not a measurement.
{"formula": "YScS3", "space_group": "Pnma", "property": "orbital make-up of the electronic states", "method": {"name": "r²SCAN, with Löwdin's projections of the states", "program": "our DFT code", "known_error": "In our tests on 61 crystals, our DFT code and VASP agreed within 0.05 eV on a centre and 1 point on a share nine times in ten, but another choice of orbitals often changes a share by 10 to 60% of itself, and typically moves a centre by 0.1 eV, or by 0.3 for an early metal's d and 0.7 for a metal's p."}, "notes": ["Our DFT code projects the states on free atoms' orbitals, made orthogonal by Löwdin's method, and our own script averages over energy, so counts and shares are approximate.", "A shell's centre is the mean energy of the middle 80% of its filled states, over all its element's atoms, and its marks are the means around their 10% and 90% points. Its count includes its share of the bonds, so a formally empty shell has one too.", "Energies are from the valence-band top, and states are counted down to −17 eV. A shell may have gaps between its marks, so its centre is a mean and needn't be a level. Weight in a distant band can pull a mark far out, and the centre too.", "The shares of the highest filled and the lowest empty state are means over any states that are degenerate with them. Those within 0.3 eV can differ, since a flatter band nearby can outweigh that state.", "The rest of the states lies in shells that aren't named, such as most elements' outer s, or in no orbital, as between the atoms. Most metals' empty p shells aren't projected on, so their neighbours' counts and shares take in part of that weight.", "The d shells of Y and Sc are wide enough to take in part of the neighbours' states, so their weight in the filled states can be too high."], "caution": "The crystal's structure or ground state is in some doubt; see the notes after the results.", "values": {"filled_shells": {"Y 4d": {"electrons_per_atom": 1.7, "centre_eV": null, "lower_mark_eV": null, "upper_mark_eV": -1.8}, "Sc 3d": {"electrons_per_atom": 1.6, "centre_eV": null, "lower_mark_eV": null, "upper_mark_eV": -1.4}, "S 3p": {"electrons_per_atom": 4.8, "centre_eV": -2.81, "lower_mark_eV": -4.5, "upper_mark_eV": -1.1}}, "shares_within_0.3_eV_of_the_valence_band_top_percent": {"S 3p": 91, "Y 4d": 4, "Sc 3d": 3, "the rest": 3}, "shares_within_0.3_eV_of_the_conduction_band_bottom_percent": {"Sc 3d": 44, "Y 4d": 42, "S 3p": 7, "the rest": 7}, "shares_of_the_highest_filled_state_percent": {"S 3p": 95, "Y 4d": 3, "Sc 3d": 1, "the rest": 2}, "shares_of_the_lowest_empty_state_percent": {"Y 4d": 45, "Sc 3d": 44, "S 3p": 4, "the rest": 8}}, "structure": {"cell": {"a": 7.918, "b": 3.726, "c": 13.944}, "sites": [["Y", "4c", 0.1337, 0.25, 0.2024], ["Sc", "4c", 0.3067, 0.25, 0.9616], ["S", "4c", 0.0102, 0.25, 0.3909], ["S", "4c", 0.157, 0.25, 0.795], ["S", "4c", 0.3437, 0.25, 0.5552]], "relaxed_in": "r²SCAN", "starting_structure": "a calculated one from the Alexandria database"}, "ground_state": {"method": "r²SCAN", "program": "our DFT code", "energy_above_hull_meV_per_atom": 59, "magnetic_order": "none"}, "notes_on_the_results": {"notes": ["Part of Y 4d lies far down, among the s bands, which pull its lower mark down to −12.4 eV, and can pull its centre too, which comes out at −4.21 eV, so neither is given as a value.", "Part of Sc 3d lies far down, among the s bands, which pull its lower mark down to −9.7 eV, and can pull its centre too, which comes out at −3.29 eV, so neither is given as a value.", "The remaining notes are on the crystal's structure and ground state.", "Another structure of this formula, one from our own calculations in space group Cmcm, lies 50 meV per atom below the crystal.", "At its size, the gap in r²SCAN is typically 20 to 40% too narrow, by our tests, and can be under half the real one."]}, "run_times": {"this_property": ["Our DFT code, r²SCAN single point with density of states (20 atoms, 96 k-points, 420-point k-mesh for the density of states): 37 s on 16 vCPUs (AMD EPYC)."]}}